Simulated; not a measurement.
{"formula": "NaNi2IO6", "space_group": "R3", "property": "electric field gradients and quadrupole couplings", "method": {"name": "r²SCAN+U (U = 2.4 eV on Ni)", "program": "our DFT code", "known_error": "In our tests on 74 crystals, none a known magnet or with a U, 83 quadrupole couplings lay typically 10% from the measured ones, but small ones can be far off, and in four salts with nearly degenerate d orbitals Fe's Mössbauer splittings were mostly 1.6 to 3 times too large."}, "notes": ["The gradients are for atoms at rest. Vzz is the tensor's principal value of largest size. A coupling is the size of eQVzz/h, for the isotope's tabulated quadrupole moment Q (Stone, IAEA, INDC(NDS)-0833, 2021). A site's number counts its element's sites in the structure's order.", "Spin–orbit coupling is left out, which can move the gradients at and beside I. In our tests it moved some heavy elements' by next to nothing, and Bi's in Bi₂Se₃ by over half.", "The gradients are those of the magnetic state, whose order, uneven filling of the orbitals or slight distortion can give a site a gradient or an asymmetry that the structure's symmetry forbids. Where it makes a site's atoms differ, the largest is given. An NQR line leaves out the hyperfine field of that order, which would split it.", "The remaining notes are on the crystal's structure and ground state.", "In our tests on oxides of divalent Mn or Ni, the gap in r²SCAN with a U was mostly too narrow, by up to 1.8 eV.", "r²SCAN+U can choose the wrong magnetic order, or give one to a crystal that really has none."], "caution": "Some of these results are doubtful; see the notes after them.", "structure": {"cell": {"a": 5.193, "c": 14.294}, "sites": [["Na", "3a", 0, 0, 0], ["Ni", "3a", 0, 0, 0.2016], ["Ni", "3a", 0, 0, 0.7139], ["I", "3a", 0, 0, 0.5183], ["O", "9b", 0.0258, 0.3496, 0.1163], ["O", "9b", 0.0689, 0.6993, 0.2688]], "relaxed_in": "r²SCAN+U (U = 2.4 eV on Ni)", "starting_structure": "a calculated one from the Alexandria database"}, "values": {"sites": {"Na": {"Vzz_1e21_V_per_m2": 0.55, "asymmetry": 0.0, "isotope": "23Na", "quadrupole_coupling_size_MHz": 1.37, "highest_NQR_line_MHz": 0.686}, "Ni1": {"Vzz_1e21_V_per_m2": 0.75, "asymmetry": 0.0, "isotope": "61Ni", "quadrupole_coupling_size_MHz": 2.93, "highest_NQR_line_MHz": 1.46}, "Ni2": {"Vzz_1e21_V_per_m2": 0.54, "asymmetry": 0.0, "isotope": "61Ni", "quadrupole_coupling_size_MHz": 2.12, "highest_NQR_line_MHz": 1.06}, "I": {"Vzz_1e21_V_per_m2": 0.93, "asymmetry": 0.0, "Vzz_axis": "along c", "isotope": "127I", "quadrupole_coupling_size_MHz": 15.5, "highest_NQR_line_MHz": 4.65}, "O1": {"Vzz_1e21_V_per_m2": 14.7, "asymmetry": 0.51, "isotope": "17O", "quadrupole_coupling_size_MHz": 9.1, "highest_NQR_line_MHz": 2.61}, "O2": {"Vzz_1e21_V_per_m2": 12.3, "asymmetry": 0.78, "isotope": "17O", "quadrupole_coupling_size_MHz": 7.6, "highest_NQR_line_MHz": 2.08}}}, "ground_state": {"method": "r²SCAN+U", "program": "our DFT code", "energy_above_hull_meV_per_atom": 0, "magnetic_order": "ferrimagnetic"}, "notes_on_the_results": {"notes": ["By Löwdin's projections, I's p orbital along the axis of Vzz holds 0.83 electrons, and the two across it 0.84 each on average. These counts move charge from anions to cations, so they compare only between sites with like neighbours, and to about 0.03 electron. In our tests an imbalance of under 0.2 electron followed the gradient poorly.", "The gradient at Ni1 and Ni2 is less sure than the known error says. In our repeats of gradients over 0.3 × 10²¹ V/m² that passed our other checks, our DFT code's and VASP's sizes differed by over a quarter at 17 of 48 sites of Ni and 12 of 44 of Ir, against 4% of all others.", "The remaining notes are on the crystal's structure and ground state.", "Its opposed Ni moments are equal, as in an antiferromagnet, and it counts as ferrimagnetic only because no symmetry relates their sites."]}, "run_times": {"this_property": ["Our DFT code, r²SCAN+U single point with electric field gradients (10 atoms, 7×7×7 k-mesh, spin-polarised): 60 s on 4 vCPUs (Intel Xeon).", "Our DFT code, r²SCAN+U single point (10 atoms, 7×7×7 k-mesh, spin-polarised): 1.8 min on 4 vCPUs (Intel Xeon).", "Together these used 11 vCPU-minutes."]}}